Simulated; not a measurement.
{"material": "amorphous HfSiO₄", "defect": "C in place of O", "method": "These results are calculated by density functional theory, in the hybrid HSE06 unless a key names another functional. The film is modelled by 6 periodic cells, with no surface, which were chosen from 8 for a low energy, a wide gap and few dangling bonds. First the learned potential PET-MAD-S 1.6 quenched them from the melt at about 70 K/ps, with springs to keep hot anions from pairing. r²SCAN then aged each by keeping whichever of over 100 local disturbances lowered it, and r²SCAN+rVV10 relaxed it to zero stress. Plain r²SCAN then relaxed its atoms once more. Each site is a random O atom of a cell. The film only relaxes about the defect, and isn't melted or annealed with it, so an impurity that was there during growth may be bonded otherwise. Our plane-wave PAW DFT code relaxed each charge at fixed volume and spin, first in r²SCAN (500 eV) from distorted starts and from the neighbouring charges' structures, and then in HSE06 (450 eV) from the best of those, at Γ. Spin–orbit coupling and zero-point motion are left out. Charged cells have Kumagai and Oba's correction, and vertical levels that of Gake et al., both in our own code, with the film's dielectric constants from perturbation theory in r²SCAN, at Γ in one to three of its cells.", "known_error": "In our tests, mostly on vacancies, H and main-group guests in oxides and nitrides, a site's thermodynamic level in HSE06 moved by 0.05 eV in VASP at the same structures (root mean square), by 0.2 in a cell four times as large, and by 0.2 with 60% more starts, which moved a mean of six sites by 0.1. Most hardly moved, and a few by 1 eV or more. Those starts moved HSE06's vertical levels by 0.4 eV, and formation energies in both HSE06 and r²SCAN by 0.2, apart from two sites in Si₃N₄. Where we compared them, HSE06's gaps of such cells lay from about 1.5 eV under measured ones (SiO₂ and AlN) to about 1 over (Nb₂O₅), so whether a level near an edge is in a real film's gap isn't settled.", "check_against_measurements": "In HSE06, eleven vertical levels in amorphous oxides were 0.9 eV from measured absorption, photoemission and detrapping energies (root mean square), which misses our bar of 0.6, though an absorption also has the attraction that these leave out. The error in a change was 1.2 eV, against 2.1 for predicting none. HSE06's thermodynamic levels in two silicate glasses failed against redox potentials in melts: under 80% of pairs were in order, and changes were worse than predicting none. A melt compensates each charge and these cells don't, and the errors follow the defect's charge, by about 1 eV for each unit.", "definitions": "A level is the Fermi level at which two relaxed charges are equal in energy, whatever barrier lies between them. A vertical level keeps the atoms of its first charge, and has no attraction between electron and hole. Each method's edges are its own highest filled and lowest empty levels of the same cell with nothing added. They can be tail states, and they and the film's own traps can lie on the miscoordinated atoms that a fast quench leaves. U is the level at which a charge gains an electron less that at which it loses one. It is given only at sites where every carrier is on or beside the defect, so its mean needn't be the difference of the mean levels. A carrier counts as spread if under about half of it lies in a sphere of 15 atoms' volume. So small a cell can't hold a shallow, hydrogen-like state. A state with no unpaired electron is spin-restricted. Each method has its own state of each charge, which is the lowest that it found, except that one with a spread carrier has to be 0.7 eV lower to count, and one with a carrier trapped elsewhere 0.5 eV. Charges that weren't tried can be lower, as the film itself can trap further carriers. A bond is any contact within 0.45 Å of the covalent radii's sum that no third atom bridges at over 80°. Formation energies have the Fermi level at the method's own valence edge, and exchange atoms with graphite and O₂ molecules. They leave out what the glass itself gained, where undoing the defect shows a gain. An atom's spin or share is that in its Voronoi cell.", "charges_tried": ["+2", "+1", "0", "−1", "−2"], "site": "1 of 6", "place_angstrom": [2.72, 4.37, 1.02], "bonds_of_the_O_that_was_there_in_r2scan": "Si at 1.59, Si at 1.62 Å", "the_host_cells_atoms_by_number_of_bonds_in_r2scan": {"Hf": {"5": 2, "6": 12, "7": 2, "8": 2}, "O": {"2": 36, "3": 31, "4": 5}, "Si": {"4": 17, "5": 1}}, "structure_before_relaxing_made_from_the_r2scan_host": {"lattice_angstrom": [[11.572, 0.355, 0.356], [0.357, 11.033, -0.283], [0.352, -0.285, 11.253]], "positions_angstrom": {"Hf1": [3.25, 3.2, 6.67], "Hf2": [8.77, 5.44, 6.01], "Hf3": [0.59, 6.2, 6.61], "Hf4": [2.67, 8.62, 6.15], "Hf5": [2.84, 6.57, 9.41], "Hf6": [0.67, 9.71, -0.12], "Hf7": [3.5, 2.41, 3.36], "Hf8": [0.32, 1.63, 1.77], "Hf9": [6.57, 3.13, 6.55], "Hf10": [3.47, 0.75, 0.31], "Hf11": [0.49, 3.52, 4.79], "Hf12": [5.27, 6.72, 6.67], "Hf13": [10.59, 7.65, 10.1], "Hf14": [1.68, 0.74, 9.2], "Hf15": [11.48, 4.37, 10.07], "Hf16": [1.31, 0.48, 5.88], "Hf17": [6.05, 4.79, 9.26], "Hf18": [9.54, 1.51, 6.75], "O19": [0.95, 11.45, 3.17], "O20": [2.25, 2.2, 5.0], "O21": [1.36, 9.3, 1.7], "O22": [9.23, 7.22, 6.86], "O23": [10.44, 0.63, 1.52], "O24": [3.57, 7.61, -0.39], "O25": [12.03, 2.6, 9.55], "O26": [6.79, 7.86, 6.3], "O27": [2.51, 6.87, 7.48], "O28": [1.27, 7.74, 10.05], "O29": [8.77, 8.81, 4.76], "O30": [7.35, 1.3, 6.93], "O31": [4.82, 6.25, 8.56], "O32": [0.79, 5.78, 1.98], "O33": [4.19, 7.6, 5.08], "O34": [7.98, 6.93, 1.69], "O35": [8.7, 7.55, 10.51], "O36": [-0.24, 2.93, 3.08], "O37": [8.14, 6.01, 4.29], "O38": [10.87, 5.4, 5.78], "O39": [4.35, 8.7, 7.47], "O40": [11.38, 2.32, 6.17], "O41": [5.96, 10.83, 7.88], "O42": [2.33, 1.64, 7.45], "O43": [4.88, 3.63, 7.69], "O44": [1.59, -0.82, 7.57], "O45": [10.54, 9.04, 8.75], "O46": [7.94, 2.31, 10.97], "O47": [0.63, 8.27, 6.69], "O48": [7.37, 4.51, 2.29], "O49": [1.61, 0.21, 11.35], "O50": [9.88, 5.38, 2.55], "O51": [4.13, 5.16, 5.46], "O52": [1.75, 9.58, 4.54], "O53": [8.53, -0.8, 2.84], "O54": [9.13, 0.39, 5.13], "O55": [3.86, 10.68, 9.33], "O56": [8.26, 9.83, 7.06], "O57": [7.31, 3.33, 8.68], "O58": [2.26, 4.65, 9.83], "O59": [8.8, 3.46, 6.42], "O60": [4.78, 4.02, 10.45], "O61": [3.35, 6.24, 2.9], "O62": [3.01, 2.12, 10.37], "O63": [1.59, 4.37, 6.51], "O64": [11.44, 6.11, 8.83], "O65": [4.05, 9.95, 0.64], "O66": [9.31, 1.62, 8.73], "O67": [11.15, 5.99, 11.46], "O68": [11.04, 9.53, 3.81], "O69": [12.18, 10.65, 9.55], "O70": [4.76, 1.98, 5.74], "O71": [7.08, 1.96, 2.25], "O72": [11.33, 11.1, 6.94], "O73": [7.05, 5.64, 10.69], "O74": [2.15, 4.15, 3.54], "O75": [9.59, 4.01, 9.84], "O76": [5.38, 1.24, 0.36], "O77": [3.33, -0.32, 5.83], "O78": [6.33, 10.63, 5.29], "O79": [10.3, 9.41, 0.4], "O80": [6.86, 3.3, 4.59], "O81": [6.02, 8.14, 0.68], "O82": [4.99, 3.48, 2.77], "O83": [5.7, 8.91, 9.7], "O84": [4.37, 0.65, 3.6], "O85": [2.46, 1.77, 1.84], "O86": [7.9, 0.17, 0.53], "O87": [1.85, 6.72, 5.0], "O88": [11.48, 3.96, 0.87], "O89": [6.81, 5.27, 6.91], "Si90": [6.59, 3.31, 3.01], "Si91": [7.07, 10.86, 6.71], "Si92": [3.26, 3.67, 10.72], "Si93": [2.26, 5.2, 2.3], "Si94": [9.12, -0.37, 1.41], "Si95": [0.91, 9.81, 3.16], "Si96": [11.12, 5.43, 1.56], "Si97": [4.96, 9.76, 8.54], "Si98": [8.31, 8.41, 6.26], "Si99": [9.52, 10.05, 4.04], "Si100": [4.74, 8.7, -0.11], "Si101": [7.26, 7.19, 0.26], "Si102": [11.75, 9.94, 8.05], "Si103": [6.94, 1.49, 0.7], "Si104": [8.58, 2.77, 9.56], "Si105": [3.35, 6.29, 4.53], "Si106": [4.61, 0.39, 5.17], "Si107": [8.31, 5.74, 2.7], "C108": [2.72, 4.37, 1.02]}}, "gap_in_hse06_ev": 5.88, "gap_in_r2scan_ev": 4.72, "levels": [{"charges": "+2/+1", "above_valence_edge_in_hse06_ev": 2.88, "below_conduction_edge_in_hse06_ev": 3.0, "above_valence_edge_in_r2scan_ev": 1.96}, {"charges": "+1/0", "above_valence_edge_in_hse06_ev": 3.02, "below_conduction_edge_in_hse06_ev": 2.86, "above_valence_edge_in_r2scan_ev": 2.2}, {"charges": "0/−1", "above_valence_edge_in_hse06_ev": 3.11, "below_conduction_edge_in_hse06_ev": 2.77, "above_valence_edge_in_r2scan_ev": 2.22}, {"charges": "−1/−2", "above_valence_edge_in_hse06_ev": 3.66, "below_conduction_edge_in_hse06_ev": 2.22, "above_valence_edge_in_r2scan_ev": 2.9}], "vertical_levels": [{"from_charge": "+2", "to_charge": "+1", "above_valence_edge_in_hse06_ev": 4.37, "below_conduction_edge_in_hse06_ev": 1.51}, {"from_charge": "+1", "to_charge": "+2", "above_valence_edge_in_hse06_ev": 1.05, "below_conduction_edge_in_hse06_ev": 4.83}, {"from_charge": "+1", "to_charge": "0", "above_valence_edge_in_hse06_ev": 5.05, "below_conduction_edge_in_hse06_ev": 0.83}, {"from_charge": "0", "to_charge": "+1", "above_valence_edge_in_hse06_ev": 0.87, "below_conduction_edge_in_hse06_ev": 5.01}, {"from_charge": "−1", "to_charge": "0", "above_valence_edge_in_hse06_ev": 0.76, "below_conduction_edge_in_hse06_ev": 5.12}, {"from_charge": "−1", "to_charge": "−2", "above_valence_edge_in_hse06_ev": 4.97, "below_conduction_edge_in_hse06_ev": 0.91}, {"from_charge": "−2", "to_charge": "−1", "above_valence_edge_in_hse06_ev": 2.01, "below_conduction_edge_in_hse06_ev": 3.87}], "u_by_charge_in_hse06_ev": {"+1": 0.14, "0": 0.09, "−1": 0.55}, "states_in_hse06": [{"charge": "+2", "unpaired_electrons": 0, "carriers": "on or beside the defect", "lowest_of_the_charges_tried_at_fermi_levels": "below 2.88 eV", "formation_energy_in_r2scan_ev": 3.27, "correction_included_in_hse06_ev": 0.59, "bonds_of_the_added_C": "O at 1.24, Si at 1.92, Si at 1.95 Å", "new_bonds_between_anions": ["O60–C108 at 1.24 Å"], "unpaired_electrons_tried_in_either_method": [0, 2], "starts": {"HSE06": 1, "r²SCAN": 17}, "largest_force_ev_per_angstrom": 0.026, "relaxed_positions_of_atoms_that_moved_over_0.15_angstrom": {"Hf1": [2.98, 3.26, 6.82], "Hf2": [8.54, 5.55, 5.96], "Hf3": [0.13, 6.36, 6.38], "Hf7": [3.57, 2.67, 3.61], "Hf8": [0.51, 1.47, 1.94], "Hf9": [6.38, 3.16, 6.52], "Hf10": [3.63, 0.84, 0.46], "Hf11": [0.29, 3.45, 4.66], "Hf12": [5.38, 6.86, 7.07], "Hf14": [1.85, 0.62, 9.26], "Hf15": [11.54, 4.51, 9.24], "Hf17": [5.71, 4.4, 9.65], "O19": [1.08, 11.31, 3.36], "O20": [2.06, 2.31, 5.08], "O22": [9.65, 7.39, 6.54], "O23": [10.61, 0.55, 1.53], "O24": [3.45, 7.91, -0.4], "O25": [12.47, 2.85, 10.02], "O26": [7.21, 7.53, 6.48], "O27": [2.98, 7.04, 7.65], "O29": [8.64, 8.91, 4.64], "O30": [7.29, 1.36, 6.78], "O31": [4.98, 6.08, 8.91], "O32": [0.89, 5.92, 1.56], "O33": [4.27, 7.1, 5.36], "O34": [8.09, 6.77, 1.52], "O35": [8.63, 7.37, 10.36], "O36": [-0.48, 2.63, 3.11], "O37": [8.35, 5.97, 4.12], "O38": [10.68, 5.3, 5.65], "O39": [4.69, 8.87, 7.36], "O41": [6.12, 10.97, 8.02], "O42": [2.08, 1.6, 7.49], "O43": [4.64, 3.63, 7.88], "O46": [8.08, 2.48, 10.93], "O47": [0.75, 8.26, 6.87], "O48": [7.48, 4.4, 2.3], "O49": [1.79, 0.12, 11.46], "O50": [10.04, 5.22, 2.27], "O51": [3.62, 4.5, 5.18], "O52": [1.74, 9.3, 4.61], "O57": [7.13, 3.33, 8.69], "O58": [2.11, 4.65, 9.71], "O59": [8.59, 3.55, 6.35], "O60": [4.46, 4.45, 11.39], "O61": [3.24, 6.22, 3.06], "O62": [3.17, 2.04, 10.36], "O63": [1.14, 4.34, 7.0], "O64": [11.2, 6.41, 8.63], "O65": [4.41, 10.05, 0.7], "O66": [9.14, 1.54, 8.63], "O67": [11.21, 5.56, 11.05], "O70": [4.56, 1.99, 5.92], "O73": [7.05, 5.32, 10.7], "O74": [1.84, 4.11, 3.26], "O75": [9.7, 3.94, 9.26], "O76": [5.5, 1.41, 0.14], "O78": [6.17, 10.61, 5.39], "O80": [6.59, 3.19, 4.54], "O81": [5.98, 7.86, 0.58], "O82": [4.97, 3.53, 2.58], "O84": [4.37, 0.85, 3.7], "O85": [2.6, 1.86, 1.98], "O86": [8.06, 0.3, 0.42], "O87": [1.81, 6.54, 5.23], "O88": [12.1, 3.86, 1.07], "O89": [6.53, 5.21, 6.62], "Si92": [2.11, 3.25, 10.7], "Si95": [0.95, 9.65, 3.25], "Si96": [11.28, 5.32, 1.27], "Si97": [5.14, 9.84, 8.6], "Si98": [8.48, 8.49, 6.18], "Si101": [7.25, 6.96, 0.15], "Si103": [7.05, 1.59, 0.58], "Si104": [8.54, 2.8, 9.4], "Si105": [3.25, 6.01, 4.67], "Si107": [8.48, 5.61, 2.55], "C108": [2.99, 4.49, 0.61]}}, {"charge": "+1", "unpaired_electrons": 1, "carriers": "on or beside the defect", "lowest_of_the_charges_tried_at_fermi_levels": "above 2.88 eV and below 3.02 eV", "formation_energy_in_r2scan_ev": 5.23, "correction_included_in_hse06_ev": 0.16, "bonds_of_the_added_C": "O at 1.37, Si at 1.85, Si at 1.89 Å", "new_bonds_between_anions": ["O60–C108 at 1.37 Å"], "atoms_with_most_spin": [{"atom": "C108", "spin": 0.69}, {"atom": "O60", "spin": 0.1, "from_the_added_atom_angstrom": 1.4, "bonds": "C at 1.37, Hf at 2.07, Hf at 2.36 Å"}], "unpaired_electrons_tried_in_either_method": [1, 3], "starts": {"HSE06": 1, "r²SCAN": 19}, "largest_force_ev_per_angstrom": 0.021, "relaxed_positions_of_atoms_that_moved_over_0.15_angstrom": {"Hf1": [2.96, 3.3, 6.84], "Hf2": [8.53, 5.54, 5.95], "Hf3": [0.09, 6.34, 6.37], "Hf4": [2.74, 8.55, 6.3], "Hf5": [2.94, 6.47, 9.59], "Hf6": [0.89, 9.51, -0.07], "Hf7": [3.49, 2.75, 3.52], "Hf8": [0.5, 1.44, 1.93], "Hf9": [6.35, 3.18, 6.55], "Hf10": [3.64, 0.9, 0.43], "Hf11": [0.29, 3.45, 4.66], "Hf12": [5.37, 6.87, 7.03], "Hf14": [1.81, 0.62, 9.29], "Hf15": [11.51, 4.47, 9.19], "Hf17": [5.67, 4.52, 9.68], "O19": [1.1, 11.28, 3.36], "O20": [2.08, 2.32, 5.09], "O21": [1.43, 9.17, 1.81], "O22": [9.63, 7.4, 6.51], "O23": [10.67, 0.53, 1.51], "O24": [3.31, 8.21, -0.48], "O25": [12.37, 2.79, 10.06], "O26": [7.17, 7.57, 6.44], "O27": [3.05, 6.95, 7.69], "O28": [1.19, 7.49, 10.07], "O29": [8.63, 8.91, 4.6], "O30": [7.29, 1.37, 6.73], "O31": [5.14, 6.25, 8.93], "O32": [0.66, 5.92, 1.7], "O33": [4.23, 7.12, 5.32], "O35": [8.64, 7.38, 10.44], "O36": [-0.48, 2.59, 3.13], "O37": [8.31, 5.96, 4.12], "O38": [10.65, 5.3, 5.59], "O39": [4.66, 8.88, 7.38], "O41": [6.15, 10.99, 7.99], "O42": [2.04, 1.64, 7.52], "O43": [4.6, 3.82, 7.87], "O46": [8.13, 2.46, 10.95], "O47": [0.76, 8.22, 6.94], "O49": [1.85, 0.05, 11.45], "O50": [9.89, 5.12, 2.18], "O51": [3.58, 4.52, 5.14], "O52": [1.75, 9.29, 4.66], "O53": [8.62, -0.73, 2.73], "O57": [7.06, 3.32, 8.73], "O58": [2.0, 4.54, 9.47], "O59": [8.57, 3.55, 6.34], "O60": [4.11, 4.96, 10.98], "O61": [3.13, 6.24, 3.02], "O63": [1.06, 4.34, 6.89], "O64": [11.09, 6.36, 8.59], "O65": [4.46, 10.15, 0.75], "O66": [9.08, 1.52, 8.62], "O67": [11.19, 5.51, 11.03], "O69": [12.29, 10.58, 9.66], "O70": [4.57, 1.98, 6.13], "O73": [7.06, 5.31, 10.77], "O74": [1.8, 4.11, 3.21], "O75": [9.64, 3.92, 9.22], "O76": [5.55, 1.41, 0.12], "O78": [6.15, 10.63, 5.37], "O80": [6.46, 3.19, 4.54], "O81": [5.87, 7.85, 0.53], "O82": [4.94, 3.5, 2.47], "O83": [5.85, 8.99, 9.71], "O84": [4.37, 0.99, 3.78], "O85": [2.57, 1.82, 1.96], "O86": [8.11, 0.29, 0.43], "O87": [1.78, 6.56, 5.25], "O88": [12.03, 3.83, 1.09], "O89": [6.54, 5.23, 6.59], "Si90": [6.48, 3.24, 2.93], "Si92": [2.04, 3.3, 10.68], "Si93": [2.13, 5.31, 2.12], "Si94": [9.28, -0.35, 1.33], "Si95": [0.97, 9.63, 3.28], "Si96": [11.18, 5.28, 1.28], "Si97": [5.14, 9.88, 8.58], "Si98": [8.46, 8.5, 6.14], "Si101": [7.2, 6.99, 0.18], "Si103": [7.09, 1.57, 0.59], "Si104": [8.49, 2.79, 9.4], "Si105": [3.2, 6.03, 4.64], "Si106": [4.49, 0.51, 5.3], "Si107": [8.38, 5.6, 2.55], "C108": [2.78, 4.7, 0.49]}}, {"charge": "0", "unpaired_electrons": 0, "carriers": "on or beside the defect", "lowest_of_the_charges_tried_at_fermi_levels": "above 3.02 eV and below 3.11 eV", "formation_energy_in_r2scan_ev": 7.43, "bonds_of_the_added_C": "O at 1.52, Si at 1.81, Si at 1.85, Hf at 2.30 Å", "new_bonds_between_anions": ["O85–C108 at 1.52 Å"], "other_minima": [{"uncorrected_energy_over_this_in_hse06_ev": 0.89, "unpaired_electrons": 2}], "unpaired_electrons_tried_in_either_method": [0, 2], "starts": {"HSE06": 2, "r²SCAN": 25}, "largest_force_ev_per_angstrom": 0.038, "relaxed_positions_of_atoms_that_moved_over_0.15_angstrom": {"Hf3": [0.52, 6.1, 6.78], "Hf4": [2.54, 8.51, 6.23], "Hf5": [2.9, 6.42, 9.52], "Hf6": [1.15, 9.45, -0.2], "Hf7": [3.66, 3.15, 3.31], "Hf8": [0.15, 1.73, 1.8], "Hf10": [3.48, 0.99, 0.31], "Hf11": [0.35, 3.43, 4.87], "Hf12": [5.39, 6.95, 6.79], "Hf13": [10.52, 7.65, 10.31], "Hf14": [1.71, 0.69, 9.06], "Hf15": [11.35, 4.29, 10.1], "Hf16": [1.58, 0.51, 5.67], "O19": [1.2, 11.42, 3.09], "O20": [2.27, 2.38, 4.89], "O21": [1.52, 9.18, 1.72], "O23": [10.28, 0.91, 1.61], "O24": [3.18, 8.3, -0.59], "O25": [12.0, 2.49, 9.71], "O26": [6.82, 8.03, 6.19], "O27": [2.5, 6.7, 7.63], "O28": [1.16, 7.4, 10.1], "O31": [4.95, 6.55, 8.7], "O32": [0.81, 5.95, 1.56], "O33": [4.12, 7.22, 5.24], "O34": [7.57, 6.78, 1.89], "O35": [8.65, 7.61, 10.88], "O36": [-0.53, 2.78, 3.25], "O37": [8.07, 5.97, 4.43], "O40": [11.43, 2.14, 6.24], "O41": [5.89, 10.86, 7.62], "O43": [4.8, 3.92, 7.64], "O44": [1.81, -0.71, 7.32], "O45": [10.32, 8.99, 8.91], "O47": [0.63, 8.22, 6.95], "O48": [7.97, 4.26, 2.44], "O50": [9.97, 5.85, 2.73], "O51": [3.76, 4.66, 4.97], "O56": [8.25, 9.95, 6.89], "O57": [7.09, 3.27, 8.78], "O58": [1.9, 4.58, 9.99], "O59": [8.79, 3.49, 6.57], "O60": [4.25, 4.75, 10.34], "O61": [3.14, 6.21, 2.87], "O62": [3.15, 2.16, 10.12], "O63": [1.47, 4.32, 6.65], "O64": [11.22, 6.06, 8.9], "O65": [4.23, 10.22, 0.66], "O66": [9.16, 1.56, 8.75], "O67": [10.8, 5.87, 11.43], "O69": [12.43, 10.37, 9.47], "O70": [4.85, 2.12, 5.83], "O72": [11.13, 10.94, 7.15], "O74": [1.63, 4.38, 3.56], "O75": [9.48, 3.99, 9.69], "O77": [3.46, -0.09, 5.34], "O78": [6.4, 10.86, 4.99], "O79": [10.59, 9.56, 0.4], "O81": [5.71, 7.99, 0.55], "O82": [5.37, 3.86, 2.72], "O83": [5.75, 9.08, 9.63], "O84": [4.48, 1.32, 3.4], "O85": [2.32, 2.38, 1.72], "O87": [1.75, 6.7, 5.13], "O88": [11.28, 3.99, 1.03], "O89": [6.83, 5.39, 7.07], "Si90": [6.84, 3.28, 3.05], "Si91": [7.04, 10.95, 6.49], "Si92": [3.09, 3.67, 10.73], "Si93": [2.04, 5.18, 2.22], "Si96": [10.99, 5.53, 1.55], "Si100": [4.67, 8.94, -0.21], "Si101": [7.09, 7.14, 0.38], "Si102": [11.5, 9.8, 8.2], "Si105": [3.14, 6.11, 4.51], "Si106": [4.73, 0.74, 4.88], "Si107": [8.35, 5.76, 2.85], "C108": [2.77, 3.76, 1.28]}}, {"charge": "−1", "unpaired_electrons": 1, "carriers": "on or beside the defect", "lowest_of_the_charges_tried_at_fermi_levels": "above 3.11 eV and below 3.66 eV", "formation_energy_in_r2scan_ev": 9.65, "correction_included_in_hse06_ev": 0.11, "bonds_of_the_added_C": "Si at 1.77, Si at 1.79, Hf at 2.29 Å", "atoms_with_most_spin": [{"atom": "C108", "spin": 0.77}], "unpaired_electrons_tried_in_either_method": [1], "starts": {"HSE06": 1, "r²SCAN": 17}, "largest_force_ev_per_angstrom": 0.022, "relaxed_positions_of_atoms_that_moved_over_0.15_angstrom": {"Hf3": [0.54, 6.14, 6.75], "Hf4": [2.5, 8.55, 6.23], "Hf5": [2.92, 6.41, 9.51], "Hf7": [3.48, 2.82, 3.06], "Hf13": [10.56, 7.51, 10.26], "Hf14": [1.69, 0.69, 8.99], "Hf16": [1.6, 0.54, 5.62], "O20": [2.38, 2.4, 4.83], "O24": [3.54, 7.77, -0.45], "O26": [6.75, 7.84, 6.04], "O27": [2.42, 6.79, 7.62], "O28": [1.24, 7.58, 10.15], "O31": [4.88, 6.43, 8.48], "O33": [3.97, 7.56, 5.12], "O34": [7.82, 6.81, 1.78], "O35": [8.68, 7.37, 10.63], "O36": [0.14, 3.01, 3.03], "O41": [5.87, 10.83, 7.67], "O42": [2.39, 1.73, 7.33], "O44": [1.72, -0.63, 7.29], "O45": [10.28, 8.93, 8.92], "O47": [0.54, 8.24, 6.91], "O48": [7.66, 4.31, 2.33], "O50": [9.95, 5.45, 2.69], "O56": [8.14, 9.78, 6.96], "O57": [7.19, 3.3, 8.76], "O58": [1.91, 4.59, 9.97], "O60": [4.28, 4.64, 10.16], "O61": [3.24, 6.55, 2.9], "O62": [3.09, 2.14, 10.18], "O64": [11.28, 6.03, 8.9], "O67": [11.0, 5.86, 11.51], "O69": [12.26, 10.46, 9.41], "O70": [4.91, 2.08, 5.81], "O72": [11.01, 10.92, 7.1], "O73": [6.9, 5.54, 10.76], "O74": [2.22, 4.64, 3.8], "O77": [3.46, -0.09, 5.37], "O78": [6.42, 10.8, 5.06], "O80": [7.03, 3.23, 4.66], "O82": [5.17, 3.78, 2.92], "O84": [4.61, 1.17, 3.4], "O85": [2.45, 1.57, 1.81], "O87": [1.69, 6.76, 5.14], "Si91": [7.04, 10.89, 6.56], "Si92": [3.1, 3.67, 10.72], "Si93": [2.29, 5.39, 2.28], "Si101": [7.17, 7.07, 0.32], "Si102": [11.39, 9.8, 8.16], "Si105": [3.13, 6.2, 4.53], "Si106": [4.78, 0.68, 4.9], "C108": [2.92, 4.1, 1.24]}}, {"charge": "−2", "unpaired_electrons": 0, "lowest_of_the_charges_tried_at_fermi_levels": "above 3.66 eV", "formation_energy_in_r2scan_ev": 12.55, "correction_included_in_hse06_ev": 0.59, "bonds_of_the_added_C": "Si at 1.76, Si at 1.76, Hf at 2.21, Hf at 2.84 Å", "other_minima": [{"uncorrected_energy_over_this_in_hse06_ev": 0.12, "unpaired_electrons": 0}], "unpaired_electrons_tried_in_either_method": [0], "starts": {"HSE06": 2, "r²SCAN": 9}, "largest_force_ev_per_angstrom": 0.027, "relaxed_positions_of_atoms_that_moved_over_0.15_angstrom": {"Hf3": [0.53, 6.13, 6.76], "Hf4": [2.5, 8.52, 6.18], "Hf5": [2.87, 6.37, 9.52], "Hf7": [3.46, 2.74, 3.03], "Hf8": [0.58, 1.76, 1.67], "Hf12": [5.21, 6.74, 6.53], "Hf13": [10.61, 7.56, 10.28], "Hf14": [1.71, 0.7, 8.97], "Hf16": [1.6, 0.52, 5.59], "Hf17": [5.88, 4.85, 9.23], "O20": [2.38, 2.37, 4.82], "O23": [10.6, 0.69, 1.47], "O26": [6.72, 7.84, 6.03], "O27": [2.39, 6.78, 7.63], "O28": [1.26, 7.62, 10.17], "O33": [3.96, 7.49, 5.07], "O34": [7.79, 6.83, 1.77], "O35": [8.72, 7.41, 10.64], "O36": [0.02, 3.0, 3.08], "O39": [4.3, 8.68, 7.3], "O41": [5.87, 10.8, 7.66], "O42": [2.39, 1.71, 7.31], "O44": [1.72, -0.66, 7.26], "O45": [10.3, 8.94, 8.92], "O47": [0.53, 8.24, 6.88], "O48": [7.61, 4.34, 2.34], "O49": [1.65, 0.27, 11.15], "O50": [9.9, 5.5, 2.69], "O53": [8.62, -0.66, 2.81], "O56": [8.15, 9.77, 6.95], "O57": [7.16, 3.32, 8.76], "O58": [1.9, 4.56, 9.99], "O60": [4.26, 4.58, 10.3], "O61": [3.22, 6.39, 2.84], "O62": [3.15, 2.11, 10.11], "O64": [11.3, 6.07, 8.92], "O65": [4.12, 10.0, 0.47], "O67": [10.99, 5.9, 11.52], "O69": [12.29, 10.47, 9.4], "O70": [4.91, 2.06, 5.84], "O72": [11.01, 10.93, 7.11], "O73": [6.91, 5.59, 10.72], "O74": [2.16, 4.59, 3.85], "O77": [3.48, -0.1, 5.34], "O78": [6.44, 10.78, 5.07], "O82": [5.13, 3.75, 2.87], "O83": [5.72, 8.9, 9.53], "O84": [4.71, 1.16, 3.41], "O85": [2.57, 1.26, 1.93], "O86": [8.01, 0.27, 0.51], "O87": [1.68, 6.74, 5.13], "O88": [11.23, 3.89, 0.9], "Si92": [3.05, 3.59, 10.8], "Si94": [9.25, -0.25, 1.39], "Si97": [4.92, 9.72, 8.39], "Si98": [8.23, 8.39, 6.09], "Si100": [4.77, 8.74, -0.25], "Si102": [11.41, 9.8, 8.15], "Si105": [3.09, 6.13, 4.48], "Si106": [4.8, 0.66, 4.91], "C108": [2.56, 3.77, 1.3]}}]}